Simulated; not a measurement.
{"formula": "Sr2CaIrO6", "space_group": "P2_1/c", "property": "surface energy and band edges", "of": {"face": "(1 0 -1)", "termination": "O, with O at 0.48 Å beneath it as cut"}, "method": {"name": "r²SCAN on a slab, with HSE06 for the band edges that are marked so", "program": "dft", "known_error": "Magnets with a gap are untested, and on ten faces of other crystals ionisation energies were on average 0.8 eV too low in r²SCAN and 0.4 eV off in HSE06, and up to 1.7 and 1.1 too low."}, "notes": ["The slab was started in the crystal's magnetic order, and no other was tried at the face.", "The band edges are the crystal's own, and leave out the face's states in the gap.", "The moments are sizes, for each element's outermost atoms, however deep those lie. Each is within a sphere whose radius is about 0.4 of its atom's shortest bond, so a change in that bond at the face changes the value by that alone.", "The cut isn't flat, but goes round some atoms.", "The cut breaks 16.7 Sr–O (2.52 to 2.88 Å) and 8.4 Ca–O (2.27 to 2.29 Å) bonds per nm², for the two new faces together.", "The slab's atoms weren't shaken in DFT, so any distortion that orders the orbitals at the face may have been missed. In our tests with a U on six faces whose ions have a choice of orbitals, shaking lowered two surface energies, by 12 and 23%.", "The slab is bare and stoichiometric. A learned potential (PET-OMat) chose its cut and starting positions, from which r²SCAN relaxed it, with its middle held. A reconstruction may have been missed.", "The values leave out spin–orbit coupling.", "The remaining notes are on the crystal's structure and ground state.", "The magnetic orders were compared without spin–orbit coupling, which is strong on Ir, and can change which is lowest.", "r²SCAN can choose the wrong magnetic order, or give one to a crystal that really has none."], "caution": "The crystal's structure or ground state is in some doubt; see the notes after the results.", "structure": {"cell": {"a": 5.751, "b": 5.856, "c": 9.968, "beta": 124.9}, "sites": [["Sr", "4e", 0.2596, 0.0437, 0.7498], ["Ca", "2a", 0, 0, 0], ["Ir", "2d", 0.5, 0, 0.5], ["O", "4e", 0.1931, 0.0231, 0.2717], ["O", "4e", 0.2702, 0.69, 0.0391], ["O", "4e", 0.3585, 0.2312, 0.0445]], "relaxed_in": "r²SCAN", "starting_structure": "a calculated one from the Materials Project", "slab": {"atoms": 60, "thickness_A": 17.3, "surface_cell": {"a": 5.86, "b": 8.18, "gamma": 90.0}}}, "values": {"surface_energy_J_per_m2": 1.27, "ionisation_energy_eV": 5.26, "electron_affinity_eV": 4.62, "ionisation_energy_hse06_eV": 6.27, "electron_affinity_hse06_eV": 4.46, "gap_at_face_eV": 0.12, "filled_surface_states_above_valence_top_eV": 0.51, "tensile_surface_stress_averaged_over_directions_N_per_m": 0.3, "outer_atoms_move_out_from_slab_middle_A": {"O": -0.25}, "moment_within_spheres_of_topmost_atoms_μB": {"Ir": 1.03}, "their_moment_within_spheres_in_the_crystal_μB": {"Ir": 1.17}}, "ground_state": {"method": "r²SCAN", "program": "dft", "energy_above_hull_meV_per_atom": 0, "magnetic_order": "antiferromagnetic"}, "notes_on_the_results": {"notes": ["Another cut of this face gives 1.4 J/m².", "The remaining notes are on the crystal's structure and ground state.", "Without a U, the gap in r²SCAN of a compound with moments on an open d shell can be several times too narrow."]}, "run_times": {"this_property": ["The learned potential PET-OMat, first guess at the structure, which DFT may not use (20 atoms): 7 s on 4 vCPUs (Intel Xeon).", "The learned potential PET-OMat, screening and relaxations of candidate slabs, 3 runs (at most 96 atoms): from 95 s (1 face) to 5.2 min (14 faces) on 16 vCPUs, summing to 9.2 min.", "r²SCAN relaxation in a fixed cell, 8 runs (spin-polarised, cell with vacuum): from 84 s (40 atoms, 16 k-points, 7 steps) to 6.6 min (60 atoms, 49 k-points, 5 steps) on 16 vCPUs (AMD EPYC), summing to 21 min.", "r²SCAN single point, 16 runs (spin-polarised): from 19 s (20 atoms, 120 k-points) to 9.1 min (60 atoms, 100 k-points, cell with vacuum) on 16 vCPUs, summing to 37 min.", "r²SCAN single point with band energies, 5 runs (spin-polarised): from 9 s (20 atoms, 30 k-points, bands at 1 k-point) to 13 min (60 atoms, 100 k-points, bands at 38 k-points, cell with vacuum) on 16 vCPUs (AMD EPYC), summing to 20 min.", "HSE06 single point with band energies (20 atoms, 30 k-points, bands at 3 k-points, spin-polarised): 57 s on 16 vCPUs (AMD EPYC).", "HSE06 single point, 3 runs (40 atoms, spin-polarised, cell with vacuum): from 31 min (6 k-points) to 63 min (16 k-points) on 16 vCPUs (AMD EPYC), summing to 2.1 h.", "Together these used 57 vCPU-hours.", "These runs were for 4 cuts of its faces together."]}}